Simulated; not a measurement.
{"formula": "LaCo2Si2", "space_group": "I4/mmm", "property": "magnetic moments under pressure", "method": {"name": "r²SCAN, from cells of slightly less and more volume with the shape and atoms relaxed, at 0 K", "program": "dft", "known_error": "In our tests of r²SCAN on three strongly magnetic metals, the net moment's fall with pressure was within 12% of the measured one in two of them, but three times too small in YFe₂, and in 29 crystals whose d ln m/d ln V was 1 or more, another meta-GGA found no magnetic order in half, and typically differed by a factor of two in the rest."}, "notes": ["The remaining notes are on the crystal's structure and ground state.", "r²SCAN can give a metal moments that are too large, or that the real one lacks, and can choose the wrong order."], "caution": "The crystal's structure or ground state is in some doubt; see the notes after the results.", "values": {"log_moment_slope_with_log_volume": 3.32, "hydrostatic_bulk_modulus_GPa": 106}, "structure": {"cell": {"a": 4.012, "c": 10.074}, "sites": [["La", "2a", 0, 0, 0], ["Co", "4d", 0, 0.5, 0.25], ["Si", "4e", 0, 0, 0.3579]], "relaxed_in": "r²SCAN", "starting_structure": "a calculated one from the Materials Project"}, "ground_state": {"method": "r²SCAN", "program": "dft", "energy_above_hull_meV_per_atom": 0, "magnetic_order": "antiferromagnetic"}, "notes_on_the_results": {"notes": ["With 2% less and more volume (steps of 0.02 in ln V), and the shape and atoms relaxed, in the same magnetic order, the pressure changes by +2.24 and −2.01 GPa, which is a bulk modulus of 106 GPa. Each 1% of volume changes a by 0.24% and c by 0.51%.", "The integral of the spin density's size, which is 0.38 μB per atom, changes by −6.88% when squeezed and by +6.39% when stretched, so d ln m/d ln V is 3.32.", "The remaining notes are on the crystal's structure and ground state.", "In its magnetic order, a distortion strains the crystal by up to 1.2%, which is averaged out in the structure that is given."]}, "run_times": {"this_property": ["r²SCAN relaxation in a fixed cell, 8 runs (10 atoms, 560 k-points, spin-polarised): from 36 s (1 step) to 2.3 min (3 steps) on 16 vCPUs (AMD EPYC), summing to 9.5 min."]}}